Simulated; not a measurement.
{"formula": "ScRuIn", "space_group": "I4mm", "property": "relaxed structure and formation energy", "method": {"name": "r²SCAN", "program": "dft", "known_error": "On alloys and other crystals with few anions or none in our tests, it missed measured formation enthalpies by 0.05 eV per atom and volumes by 1.5% on average. Its competing phases and elements may have used one too. Put on one zero, their energies agreed within 0.13 meV per atom in nine of ten, but about one magnetic run in fifty ended in another state."}, "notes": ["A learned potential took the relaxation's first steps, and DFT finished it. No distortion of lower symmetry was looked for, except any that an order of spins or orbitals brings, so the crystal may be unstable against one.", "The hull is built from a list of measured and predicted phases of these elements, in the same method. Most of those were relaxed by a learned potential and then loosely by DFT, which in a few left the potential's cell as it was.", "In our tests the cohesive energies of 22 transition metals missed by 0.4 eV per atom on average, and a compound carries its elements' errors in proportion.", "The formation energy is relative to hcp Sc (ferromagnetic in r²SCAN, unlike the real metal; the moments lower that metal by about 40 meV per Sc atom), hcp Ru and tetragonal In.", "Our list of phases has no other structure of this formula, so none was compared.", "In an intermetallic compound, boride, carbide or silicide of a transition metal, the gap in r²SCAN can be too wide as well as too narrow."], "caution": "Some of these results are doubtful; see the notes after them.", "structure": {"cell": {"a": 3.363, "c": 9.593}, "sites": [["Sc", "2a", 0, 0, 0], ["Ru", "2a", 0, 0, 0.3579], ["In", "2a", 0, 0, 0.6947]], "relaxed_in": "r²SCAN", "before_relaxation": {"source": "a calculated one from the Alexandria database", "space_group": "I4mm", "cell": {"a": 3.386, "c": 9.621}, "sites": [["Sc", "2a", 0, 0, 0], ["Ru", "2a", 0, 0, 0.3593], ["In", "2a", 0, 0, 0.694]]}}, "values": {"formation_energy_eV_per_atom": -0.511, "energy_above_hull_meV_per_atom": 0, "cohesive_energy_eV_per_atom": 4.75, "band_gap_eV": 0.28, "gap_is_direct": false, "least_direct_gap_eV": 0.53, "density_g_per_cm3": 7.99, "volume_Å3_per_atom": 18.08, "magnetic_order": "none", "dimensions_of_bonding": 3, "is_polar": true, "nearest_neighbours_Å": {"Sc–Ru": 2.74, "Ru–In": 2.85}, "neighbours": {"Sc": "5 Ru (4 at 2.74 and 1 at 3.43 Å), 5 In (1 at 2.93 and 4 at 3.02 Å) and 4 Sc at 3.36 Å", "Ru": "5 Sc (4 at 2.74 and 1 at 3.43 Å), 5 In (4 at 2.85 and 1 at 3.23 Å) and 4 Ru at 3.36 Å", "In": "5 Ru (4 at 2.85 and 1 at 3.23 Å), 5 Sc (1 at 2.93 and 4 at 3.02 Å) and 4 In at 3.36 Å"}, "lowest_mixture_of_other_formulas": [{"formula": "Sc3Ru2In", "space_group": "P4/mmm", "share_of_atoms": 0.615, "formation_energy_eV_per_atom": -0.643, "structure_is_from": "OQMD"}, {"formula": "RuIn3", "space_group": "P4_2/mnm", "share_of_atoms": 0.308, "formation_energy_eV_per_atom": -0.243, "structure_is_from": "the Materials Project"}, {"formula": "ScRu2", "space_group": "P6_3/mmc", "share_of_atoms": 0.077, "formation_energy_eV_per_atom": -0.404, "structure_is_from": "the Materials Project"}], "energy_above_that_mixture_meV_per_atom": -10}, "notes_on_the_results": {"notes": ["With a gap as narrow as this crystal's, r²SCAN can put the wrong valley lowest, as it does in Ge.", "The relaxed crystal is itself among the listed phases, one from Alexandria.", "No moments survive from a start with parallel spins.", "The band gap is indirect, from a point near k = (0.23, 0.23, 0) to the zone-boundary point k = (0.5, 0.5, 0.5). The least direct gap lies at the zone-boundary point k = (0.5, 0.5, 0.5). Here k is in the reciprocal axes of the conventional cell."]}, "run_times": {"relaxation_and_ground_state": ["The learned potential PET-MAD, first guess at the structure, which DFT may not use (3 atoms): 11 s on 4 vCPUs (Intel Xeon).", "r²SCAN single point, 4 runs (3 atoms): from 6 s (243 k-points, light settings) to 8 s (800 k-points) on 4 vCPUs (AMD EPYC), summing to 29 s.", "r²SCAN relaxation (3 atoms, 400 k-points, 6 steps): 11 s on 4 vCPUs (AMD EPYC).", "r²SCAN single point with band energies, 2 runs (3 atoms, 400 k-points): 7 s (bands at 34 k-points) and 9 s (bands at 188 k-points) on 4 vCPUs (AMD EPYC).", "Together these used 4.5 vCPU-minutes."]}}